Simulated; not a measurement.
{"material": "Pnma Ni₂Si(001) on Pm-3m YB₆(110)", "family": "joints between two conductors", "design": {"substrate": "YB6", "film": "Ni2Si", "fit": 1}, "method": "One abrupt interface between two stoichiometric slabs in vacuum, at 0 K, with the film strained to the substrate. Indices are on the axes of each space group's standard setting. Each crystal was relaxed beforehand in r²SCAN+rVV10 in VASP. The learned potential PET-MAD ranked its faces and endings, and with D3 chose the arrangement, and but for magnetic metals and some other magnets set the film's thinning and inner displacements and each slab's far face, which DFT holds as they are. r²SCAN+rVV10 in our DFT code (PAW, 480 eV, dipole correction) relaxed up to 6 Å on each side of the interface, and the same atoms of each slab alone, for up to three pairs of endings. The values are those of the pair with the highest work of separation less the cost of its two cuts, which is the potential's less what the bare slabs gain in DFT.", "check_against_measurements": {"summary": "The works were compared with published values for 30 pairs. The 6 pairs of solid elements, whose values rest on estimated surface energies, were 0.27 J/m² off (root mean square), but the 24 of a metal on a carbide, nitride or boride, mostly measured as liquid drops and then raised by 28% (the median by which the solid metals' calculated surface energies exceed their liquids' measured surface tensions), were 1.3 J/m² too high on average, and their differences hardly beat predicting none (1.15 against 1.26 J/m²). The work functions of 41 faces, nearly all of elements, were 0.31 eV off, and 0.11 eV too low on average. Works between other compounds, and the distance, are unchecked. About a fifth of the library was added after this comparison: most of its magnets, ordered alloys and semimetals, every crystal of over 24 atoms, and those with Pr, Nd or a noble gas.", "properties": {"work of separation": {"bar": "missed, with an error in a change of 1.18 J/m², against a bar of 0.45 and 1.44 for predicting no change", "least_change_taken_as_resolved": "1.45 J/m²"}, "contact potential": {"bar": "missed, with an error in a change of 0.41 eV, against a bar of 0.30 and 0.82 for predicting no change", "least_change_taken_as_resolved": "0.45 eV"}}}, "warnings": ["Nothing tests how far the two crystals would react in time, or whether this interface could be grown. Other faces, endings or oxygen contents can give very different values."], "substrate": {"formula": "YB6", "space_group": "Pm-3m", "lattice_lengths_A": [4.086, 4.086, 4.086], "face": "(110)", "cells_in_the_ending": 1, "outer_planes_before_relaxing": "B₂, B₂ at 1.1 Å, YB₂ at 2.0 Å, B₂ at 2.9 Å", "on_the_relaxed_bare_face": "each element's outermost atom lies at a depth of 0.0 Å for B and 1.6 Å for Y", "bare_work_function_eV": 5.51}, "film": {"formula": "Ni2Si", "space_group": "Pnma", "lattice_lengths_A": [4.913, 3.698, 6.996], "face": "(001)", "cells_in_the_ending": 1, "outer_planes_before_relaxing": "Ni, Si at 0.4 Å, Ni at 1.0 Å, Ni at 1.6 Å", "on_the_relaxed_bare_face": "each element's outermost atom lies at a depth of 0.0 Å for Ni and 0.2 Å for Si", "note": "The lattice lengths are the unstrained crystal's, and the bare levels the strained film's.", "bare_work_function_eV": 4.55}, "fit": "4 cells of Ni₂Si(001) on 3 of YB₆(110), with [010] along [1-11], in 70.8 Å² and 180 atoms; the film is strained by +1.9% and −4.3% in the plane and +1.7% along its normal", "values": {"work_of_separation_J_per_m2": 3.19, "shortest_distance_across_A": 1.99, "contact_potential_eV": -0.96}, "standard_errors": {"work_of_separation_J_per_m2": 0.01, "contact_potential_eV": 0.16, "shortest_distance_across_A": 0.01}, "definitions": {"work_of_separation_J_per_m2": "The energy to part the interface into two relaxed slabs, with the film still strained.", "shortest_distance_across_A": "The shortest distance between an atom of the substrate and one of the film.", "contact_potential_eV": "The film's work function less the substrate's, on the bare faces that join.", "standard_errors": "Rough allowances for tied endings, a field in a slab, charge in r²SCAN's bands or a semimetal's gap on the k-mesh. They aren't statistical, and leave out the method's own error."}, "search": ["the learned potential PET-MAD, with D3's dispersion, relaxed 96 placings of 6 pairs of endings, and has a work of separation of 3.19 J/m² for this one", "YB₆ ends, before relaxing and in one cell of its face, in B₂, B₂ at 1.1 Å, YB₂ at 2.0 Å, B₂ at 2.9 Å", "Ni₂Si ends, before relaxing and in one cell of its face, in Ni, Si at 0.4 Å, Ni at 1.0 Å, Ni at 1.6 Å"], "other_endings": ["in the same DFT with Ni₂Si ending in Ni, Si at 0.6 Å, Ni at 1.0 Å, Ni at 1.9 Å, which ranks 0.07 J/m² behind: contact potential −0.64 eV and work of separation 3.16 J/m², with a bare work function of 4.86 eV for Ni₂Si and Ni–B nearest across (its joined cell's furthest atom, of Ni, moved 1.14 Å)", "in the same DFT with YB₆ ending in YB₂, B₂ at 0.9 Å, B₂ at 2.0 Å, YB₂ at 2.9 Å and Ni₂Si ending in Ni, Si at 0.6 Å, Ni at 1.0 Å, Ni at 1.9 Å, which ranks 0.24 J/m² behind: contact potential +1.26 eV and work of separation 3.02 J/m², with a bare work function of 3.60 eV for YB₆, a bare work function of 4.86 eV for Ni₂Si and Ni–B nearest across (its joined cell's furthest atom, of Ni, moved 1.27 Å; less sure, for a rearranged joined cell)", "another pair of endings ties with the first, in this ranking or in the potential's alone, so its values could have come first"], "bonding": "shortest distance across 1.99 Å (Ni–B, the film's atom first); contacts within 1.17 times their covalent radii and 0.7 Å of both atoms' shortest: Ni–B 25.4 per nm² at 1.99–2.37 Å, Si–B 5.6 per nm² at 2.00–2.08 Å", "structure": {"cell_A": [[4.086, 5.778, 0.0], [-8.172, 5.778, 0.0], [0.0, 0.0, 38.4]], "symbols": "Y B B B B B B Y B B B B B B Y B B B B B B Y B B B B B B Y B B B B B B Y B B B B B B Y B B B B B B Y B B B B B B Y B B B B B B Y B B B B B B Y B B B B B B Y B B B B B B Ni Si Ni Ni Si Ni Ni Si Ni Ni Si Ni Ni Si Ni Ni Si Ni Ni Si Ni Ni Si Ni Ni Si Ni Ni Si Ni Ni Si Ni Ni Si Ni Ni Si Ni Ni Si Ni Ni Si Ni Ni Si Ni Ni Si Ni Ni Si Ni Ni Si Ni Ni Si Ni Ni Si Ni Ni Si Ni Ni Si Ni Ni Si Ni Ni Si Ni Ni Si Ni Ni Si Ni Ni Si Ni Ni Si Ni Ni Si Ni Ni Si Ni Ni Si Ni", "substrate_atoms": 84, "positions_from_the_learned_potential_A": [[-4.1, 5.79, 7.19], [-0.77, 8.66, 6.93], [-3.33, 8.66, 6.92], [-2.05, 7.75, 7.47], [-2.05, 9.58, 7.47], [-2.05, 6.67, 8.73], [-6.14, 4.89, 8.73], [-4.06, 8.66, 9.56], [-0.82, 5.78, 9.64], [-3.28, 5.78, 9.64], [-6.13, 4.9, 10.47], [-2.05, 6.65, 10.48], [-2.04, 9.54, 11.62], [-2.04, 7.8, 11.62], [-4.08, 5.8, 12.65], [-0.82, 8.67, 12.49], [-3.27, 8.69, 12.48], [-2.07, 7.81, 13.35], [-2.04, 9.54, 13.36], [-2.07, 6.65, 14.46], [-6.1, 4.9, 14.55], [-4.27, 8.71, 15.64], [-0.8, 5.8, 15.23], [-3.23, 5.76, 15.41], [-6.19, 4.86, 16.31], [-1.93, 6.63, 16.2], [-2.23, 9.47, 17.51], [-1.9, 7.84, 17.33], [-0.01, 0.01, 7.19], [-4.86, 8.66, 6.93], [0.75, 2.88, 6.92], [-6.14, 7.75, 7.47], [2.03, 3.8, 7.47], [-6.14, 6.67, 8.73], [2.03, 4.89, 8.73], [0.03, 2.88, 9.56], [-4.91, 5.78, 9.64], [-7.36, 5.78, 9.64], [2.04, 4.9, 10.47], [-6.13, 6.65, 10.48], [2.04, 3.76, 11.62], [-6.13, 7.8, 11.62], [-8.11, 5.78, 12.66], [-4.9, 8.67, 12.49], [0.82, 2.89, 12.49], [-6.11, 7.8, 13.38], [2.05, 3.77, 13.34], [-6.1, 6.65, 14.57], [2.06, 4.96, 14.44], [-0.08, 2.96, 15.26], [-4.87, 5.75, 15.47], [-7.35, 5.78, 15.43], [1.95, 4.88, 16.17], [-6.11, 6.62, 16.34], [1.68, 3.64, 17.21], [-6.21, 7.8, 17.56], [-0.01, 5.79, 7.19], [-0.77, 2.89, 6.93], [-3.33, 2.88, 6.92], [-2.05, 1.97, 7.47], [-2.05, 3.8, 7.47], [2.03, 6.67, 8.73], [-2.05, 4.89, 8.73], [-4.06, 2.88, 9.56], [3.26, 5.78, 9.64], [0.81, 5.78, 9.64], [-2.05, 4.9, 10.47], [2.04, 6.65, 10.48], [-2.04, 3.76, 11.62], [-2.04, 2.02, 11.62], [0.01, 5.89, 12.55], [-0.81, 2.9, 12.47], [-3.27, 2.88, 12.48], [-2.02, 2.04, 13.35], [-2.06, 3.76, 13.32], [2.09, 6.68, 14.5], [-2.05, 4.92, 14.44], [-4.02, 3.04, 15.87], [3.26, 5.77, 15.41], [0.82, 5.84, 15.26], [-1.93, 4.9, 16.17], [2.0, 6.63, 16.28], [-1.8, 3.72, 17.34], [-1.94, 2.04, 17.43], [-2.72, 5.68, 31.48], [-4.63, 7.04, 31.29], [-0.55, 6.31, 30.5], [-2.62, 7.78, 30.16], [-2.59, 5.59, 29.28], [-4.74, 7.11, 28.95], [-0.95, 6.6, 28.05], [-3.14, 8.15, 27.75], [-3.14, 5.98, 27.01], [-5.18, 7.42, 26.45], [-1.11, 6.72, 25.77], [-2.99, 8.03, 25.43], [-2.7, 5.66, 24.52], [-4.58, 6.98, 24.17], [-0.52, 6.28, 23.45], [-2.56, 7.74, 22.94], [-2.59, 5.56, 22.18], [-4.68, 7.02, 21.85], [-1.09, 6.79, 20.93], [-3.02, 8.19, 20.66], [-3.2, 6.05, 19.85], [-5.41, 7.39, 19.55], [-0.9, 6.54, 18.59], [-3.53, 8.08, 18.4], [1.37, 2.79, 31.48], [-0.55, 4.15, 31.29], [-4.64, 9.2, 30.5], [1.47, 4.89, 30.16], [1.49, 2.71, 29.28], [-0.66, 4.22, 28.95], [-5.04, 9.49, 28.05], [0.95, 5.26, 27.75], [0.94, 3.09, 27.01], [-1.09, 4.53, 26.45], [-5.2, 9.6, 25.77], [1.1, 5.14, 25.43], [1.39, 2.77, 24.52], [-0.49, 4.09, 24.17], [-4.59, 9.16, 23.52], [1.48, 4.81, 22.85], [1.68, 2.56, 22.3], [-0.76, 4.26, 21.85], [-4.94, 9.42, 21.05], [0.72, 5.44, 20.53], [0.96, 3.22, 20.24], [-1.21, 4.49, 19.37], [-5.25, 9.58, 18.8], [1.09, 5.25, 18.27], [-0.67, 8.57, 31.48], [-2.59, 9.93, 31.29], [-2.59, 3.43, 30.5], [-4.66, 4.89, 30.16], [-0.55, 8.48, 29.28], [-2.7, 10.0, 28.95], [-2.99, 3.71, 28.05], [-5.18, 5.26, 27.75], [-1.1, 8.87, 27.01], [-3.14, 10.31, 26.45], [-3.15, 3.83, 25.77], [-5.03, 5.14, 25.43], [-0.66, 8.55, 24.52], [-2.54, 9.87, 24.17], [-2.56, 3.39, 23.46], [-4.61, 4.82, 22.91], [-0.52, 8.45, 22.27], [-2.71, 10.03, 21.92], [-3.18, 3.73, 20.91], [-5.21, 5.14, 20.51], [-1.12, 8.74, 19.12], [-3.13, 10.32, 19.38], [-3.31, 4.1, 18.65], [-5.14, 5.37, 18.12], [3.41, 5.68, 31.48], [1.5, 7.04, 31.29], [-6.68, 6.31, 30.5], [-0.58, 2.0, 30.16], [3.53, 5.59, 29.28], [1.39, 7.11, 28.95], [-7.08, 6.6, 28.05], [-1.1, 2.37, 27.75], [2.99, 5.98, 27.01], [0.95, 7.42, 26.45], [-7.24, 6.72, 25.77], [-0.95, 2.25, 25.43], [3.43, 5.66, 24.52], [1.55, 6.98, 24.17], [-6.64, 6.27, 23.53], [-0.51, 1.98, 22.91], [3.54, 5.54, 22.26], [1.36, 7.14, 21.85], [-7.15, 6.57, 21.08], [-1.1, 2.37, 20.57], [2.9, 5.9, 19.99], [1.12, 7.54, 19.27], [-7.47, 6.71, 18.85], [-0.06, 2.84, 18.0]], "relaxed_positions_A": [[-4.1, 5.79, 7.19], [-0.77, 8.66, 6.93], [-3.33, 8.66, 6.92], [-2.05, 7.75, 7.47], [-2.05, 9.58, 7.47], [-2.05, 6.67, 8.73], [-6.14, 4.89, 8.73], [-4.06, 8.66, 9.56], [-0.82, 5.78, 9.64], [-3.28, 5.78, 9.64], [-6.13, 4.9, 10.47], [-2.05, 6.65, 10.48], [-2.04, 9.54, 11.62], [-2.04, 7.8, 11.62], [-4.09, 5.74, 12.44], [-0.82, 8.66, 12.5], [-3.27, 8.69, 12.5], [-2.06, 7.8, 13.37], [-2.02, 9.54, 13.39], [-2.08, 6.63, 14.51], [-6.08, 4.92, 14.57], [-3.92, 8.68, 15.56], [-0.81, 5.78, 15.35], [-3.26, 5.78, 15.48], [-6.24, 4.9, 16.34], [-1.97, 6.66, 16.28], [-2.28, 9.53, 17.56], [-1.91, 7.88, 17.41], [-0.01, 0.01, 7.19], [-4.86, 8.66, 6.93], [0.75, 2.88, 6.92], [-6.14, 7.75, 7.47], [2.03, 3.8, 7.47], [-6.14, 6.67, 8.73], [2.03, 4.89, 8.73], [0.03, 2.88, 9.56], [-4.91, 5.78, 9.64], [-7.36, 5.78, 9.64], [2.04, 4.9, 10.47], [-6.13, 6.65, 10.48], [2.04, 3.76, 11.62], [-6.13, 7.8, 11.62], [-8.19, 5.75, 12.41], [-4.9, 8.67, 12.49], [0.82, 2.87, 12.49], [-6.1, 7.79, 13.38], [2.02, 3.76, 13.34], [-6.09, 6.65, 14.57], [2.01, 4.93, 14.45], [-0.01, 2.85, 15.36], [-4.9, 5.77, 15.53], [-7.36, 5.78, 15.39], [1.97, 4.85, 16.18], [-6.17, 6.68, 16.34], [1.67, 3.7, 17.31], [-6.26, 7.83, 17.59], [-0.01, 5.79, 7.19], [-0.77, 2.89, 6.93], [-3.33, 2.88, 6.92], [-2.05, 1.97, 7.47], [-2.05, 3.8, 7.47], [2.03, 6.67, 8.73], [-2.05, 4.89, 8.73], [-4.06, 2.88, 9.56], [3.26, 5.78, 9.64], [0.81, 5.78, 9.64], [-2.05, 4.9, 10.47], [2.04, 6.65, 10.48], [-2.04, 3.76, 11.62], [-2.04, 2.02, 11.62], [-0.01, 5.8, 12.45], [-0.81, 2.9, 12.48], [-3.27, 2.88, 12.49], [-2.03, 2.03, 13.36], [-2.06, 3.76, 13.36], [2.06, 6.65, 14.49], [-2.07, 4.92, 14.51], [-4.01, 3.01, 16.0], [3.26, 5.72, 15.35], [0.81, 5.82, 15.32], [-1.99, 4.9, 16.28], [2.1, 6.61, 16.25], [-1.9, 3.69, 17.49], [-1.76, 2.03, 17.34], [-2.7, 5.78, 31.58], [-4.62, 7.14, 31.39], [-0.54, 6.42, 30.6], [-2.61, 7.88, 30.26], [-2.58, 5.7, 29.38], [-4.73, 7.22, 29.05], [-0.94, 6.7, 28.15], [-3.13, 8.25, 27.85], [-3.13, 6.08, 27.11], [-5.17, 7.53, 26.55], [-1.1, 6.82, 25.87], [-2.98, 8.14, 25.53], [-2.69, 5.77, 24.62], [-4.57, 7.08, 24.27], [-0.5, 6.39, 23.57], [-2.54, 7.83, 23.01], [-2.58, 5.67, 22.27], [-4.65, 7.1, 21.94], [-1.08, 6.9, 21.0], [-3.06, 8.33, 20.7], [-3.2, 6.2, 19.98], [-5.39, 7.54, 19.68], [-0.75, 6.71, 18.68], [-3.61, 8.2, 18.42], [1.38, 2.89, 31.58], [-0.53, 4.25, 31.39], [-4.62, 9.31, 30.6], [1.48, 4.99, 30.26], [1.5, 2.81, 29.38], [-0.64, 4.33, 29.05], [-5.02, 9.59, 28.15], [0.96, 5.36, 27.85], [0.96, 3.2, 27.11], [-1.08, 4.64, 26.55], [-5.18, 9.71, 25.87], [1.11, 5.25, 25.53], [1.4, 2.88, 24.62], [-0.48, 4.19, 24.27], [-4.57, 9.26, 23.64], [1.51, 4.91, 22.91], [1.72, 2.65, 22.4], [-0.74, 4.43, 21.94], [-4.94, 9.56, 21.16], [0.74, 5.56, 20.54], [0.95, 3.33, 20.4], [-1.23, 4.65, 19.42], [-5.32, 9.7, 18.91], [1.14, 5.44, 18.26], [-0.66, 8.67, 31.58], [-2.58, 10.03, 31.39], [-2.58, 3.53, 30.6], [-4.65, 4.99, 30.26], [-0.54, 8.59, 29.38], [-2.68, 10.1, 29.05], [-2.98, 3.81, 28.15], [-5.17, 5.36, 27.85], [-1.08, 8.97, 27.11], [-3.12, 10.42, 26.55], [-3.14, 3.93, 25.87], [-5.02, 5.25, 25.53], [-0.64, 8.65, 24.62], [-2.52, 9.97, 24.27], [-2.54, 3.49, 23.55], [-4.6, 4.91, 23.0], [-0.48, 8.54, 22.38], [-2.68, 10.12, 22.02], [-3.22, 3.87, 20.98], [-5.24, 5.26, 20.55], [-1.17, 8.87, 19.2], [-3.18, 10.41, 19.46], [-3.44, 4.4, 18.71], [-5.28, 5.59, 18.14], [3.43, 5.78, 31.58], [1.51, 7.14, 31.39], [-6.66, 6.42, 30.6], [-0.56, 2.1, 30.26], [3.55, 5.7, 29.38], [1.4, 7.22, 29.05], [-7.07, 6.7, 28.15], [-1.08, 2.47, 27.85], [3.0, 6.08, 27.11], [0.96, 7.53, 26.55], [-7.22, 6.82, 25.87], [-0.93, 2.36, 25.53], [3.44, 5.77, 24.62], [1.56, 7.08, 24.27], [-6.62, 6.37, 23.65], [-0.49, 2.09, 22.96], [3.58, 5.64, 22.37], [1.37, 7.24, 21.89], [-7.11, 6.65, 21.19], [-1.14, 2.56, 20.68], [2.93, 6.07, 20.1], [1.32, 7.94, 19.06], [-7.42, 6.81, 18.98], [-0.1, 2.91, 18.19]], "largest_force_eV_per_A": 0.042}, "run_times": ["structure search with the learned potential PET-MAD and D3 (180 atoms): 669 s on 16 vCPUs (AMD EPYC).", "r²SCAN+rVV10 relaxation of a slab in our DFT code, 7 runs (84 to 180 atoms): 69 to 902 s each on 16 vCPUs (AMD EPYC, Intel Xeon).", "r²SCAN+rVV10 single point of a slab in our DFT code, 7 runs (84 to 180 atoms): 44 to 810 s each on 16 vCPUs (AMD EPYC, Intel Xeon)."]}